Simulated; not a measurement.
{"material": "amorphous Lu₂O₃ on Ga₂AsSb", "family": "amorphous insulators on silicon, germanium and other cubic channels", "design": {"channel": "Ga2AsSb", "host": "Lu", "guest": null, "share": 0.5, "nitrogen": 0}, "what": "one periodic stack of amorphous Lu₂O₃ and Ga₂AsSb(001), with two interfaces", "formula": "Ga48Lu56As20O96Sb20", "method": "A stack is periodic, with two abrupt interfaces on Ga₂AsSb(001), and has no native oxide, interlayer, hydrogen or fixed charge. Both of the channel's faces end in Ga. The insulator has just enough extra anions to take the electrons of the faces' cut bonds. The channel is an unstrained, ordered cell of eight atoms, and not a random alloy. The insulator was melted and quenched between the faces by the learned potential PET-MAD, with every mass set to 25 u, under restraints that keep the channel whole, its back bonds free of anions, the anions apart and the film unpolarised. Then r²SCAN relaxed it for up to about eight steps at one k-point, with the channel's inner planes held, and lined up the two sides by the potentials at their atoms. The insulator's edges are medians over 6 cells of the glass alone, which PET-MAD quenched and r²SCAN relaxed. They are from PBE0 with 1/ε∞ of exact exchange, in one snapshot of PET-MAD's zero-point and 300 K vibrations. The channel's edges are HSE06's at r²SCAN's lattice, with the valence edge raised as spin–orbit coupling raises r²SCAN's. The code is our DFT code, but for the channel's lattice and spin–orbit shift and the glass's ε∞, which are VASP's.", "check_against_measurements": {"summary": "This method failed its check, against internal photoemission from one group on 12 channels and photoemission from seven groups on silicon. Between channels, a change in the insulator's conduction edge over the channel's valence edge was 0.68 eV off (root mean square), where 0.5 was allowed and predicting no change gives 0.70. A change of insulator was 0.69 eV off for electrons, against 0.64, and 0.87 for holes, against 0.92. Without silica, both were about twice as far off as predicting no change. Against internal photoemission, the conduction edges of insulators other than silica lay 0.5 eV too low on silicon, on average, and 0.5 eV too high on germanium. Barriers for holes were 0.7 eV too high on average, and Al₂O₃'s and HfO₂'s on silicon 0.9 to 2.3 eV too high. Nine of the alloy channels weren't compared, SiGe among them. The channel's gap, which the barrier for electrons subtracts, is unchecked, as are the density, the permittivity and the bonds.", "properties": {}}, "caveats": ["The potential feels no long-range field, and it sets where the ions near the interface end up, and so the interface's dipole. Melting eight pairs again in r²SCAN moved their mean barriers by up to 0.7 eV, and the standard errors leave that out.", "A stack has a gap if r²SCAN gives it over 0.3 eV at its one k-point. The others are averaged in, and the mean is unsound if they are the majority.", "By our own rule, a cell is partly crystallised if its cations' strongest Bragg peak is over half a perfect crystal's. Glassy ones have 0.15 to 0.4 of it, and some lie between.", "The hybrid's gaps of these glasses can miss those of real films by about 2 eV either way. Silica's is 9.9 eV against a measured 8.9 (Afanas'ev and Stesmans, 2000)."], "this_stack": {"electron_barrier_ev": 2.239, "hole_barrier_ev": 2.85, "r2scan_gap_at_one_k_point_ev": 1.331}, "mean_of_all_stacks": {"electron_barrier_ev": 2.14, "hole_barrier_ev": 2.95, "percent_with_a_gap": 90.0}, "partly_crystallised": false, "strongest_bragg_peak_of_the_cations": 0.211, "mean_atom_of_the_channel_faces": {"bonds_to_insulator_anions": 1.938, "bonds_to_insulator_cations": 0.062, "bonds_along_the_face": 0.0, "share_with_under_four_bonds": 0.062}, "largest_force_left_ev_angstrom": 0.355, "quench_ps": 13.8, "structure_from_learned_potential": {"lattice_angstrom": [[11.814, 0.0, 0.0], [0.0, 11.814, 0.0], [0.0, 0.0, 32.028]], "sites_fractional": [["Ga", 0.993, 0.9792, 0.4649], ["Ga", 0.2872, 0.3034, 0.4688], ["Ga", 0.9849, 0.5038, 0.4604], ["Ga", 0.2585, 0.7841, 0.464], ["Ga", 0.4823, 0.9725, 0.4543], ["Ga", 0.7723, 0.294, 0.4698], ["Ga", 0.5002, 0.4892, 0.4525], ["Ga", 0.6907, 0.726, 0.4519], ["As", 0.1306, 0.3865, 0.4202], ["Sb", 0.3691, 0.1369, 0.4192], ["As", 0.1231, 0.8787, 0.415], ["Sb", 0.3599, 0.6277, 0.4167], ["As", 0.635, 0.3728, 0.4138], ["Sb", 0.8673, 0.1264, 0.4234], ["As", 0.6107, 0.8716, 0.4076], ["Sb", 0.8669, 0.6356, 0.4135], ["Ga", 0.0095, 0.2491, 0.3737], ["Ga", 0.2409, 0.0062, 0.3702], ["Ga", 0.0125, 0.7532, 0.3687], ["Ga", 0.2361, 0.5009, 0.3689], ["Ga", 0.5106, 0.2476, 0.3702], ["Ga", 0.7424, 0.004, 0.3696], ["Ga", 0.4979, 0.7396, 0.3667], ["Ga", 0.7418, 0.5012, 0.3678], ["As", 0.125, 0.125, 0.3227], ["Sb", 0.375, 0.375, 0.3227], ["As", 0.125, 0.625, 0.3227], ["Sb", 0.375, 0.875, 0.3227], ["As", 0.625, 0.125, 0.3227], ["Sb", 0.875, 0.375, 0.3227], ["As", 0.625, 0.625, 0.3227], ["Sb", 0.875, 0.875, 0.3227], ["Ga", 0.0087, 0.0, 0.2766], ["Ga", 0.2413, 0.25, 0.2766], ["Ga", 0.0087, 0.5, 0.2766], ["Ga", 0.2413, 0.75, 0.2766], ["Ga", 0.5087, 0.0, 0.2766], ["Ga", 0.7413, 0.25, 0.2766], ["Ga", 0.5087, 0.5, 0.2766], ["Ga", 0.7413, 0.75, 0.2766], ["As", 0.125, 0.375, 0.2305], ["Sb", 0.375, 0.125, 0.2305], ["As", 0.125, 0.875, 0.2305], ["Sb", 0.375, 0.625, 0.2305], ["As", 0.625, 0.375, 0.2305], ["Sb", 0.875, 0.125, 0.2305], ["As", 0.625, 0.875, 0.2305], ["Sb", 0.875, 0.625, 0.2305], ["Ga", 0.0087, 0.25, 0.1844], ["Ga", 0.2413, 0.0, 0.1844], ["Ga", 0.0087, 0.75, 0.1844], ["Ga", 0.2413, 0.5, 0.1844], ["Ga", 0.5087, 0.25, 0.1844], ["Ga", 0.7413, 0.0, 0.1844], ["Ga", 0.5087, 0.75, 0.1844], ["Ga", 0.7413, 0.5, 0.1844], ["As", 0.125, 0.125, 0.1383], ["Sb", 0.375, 0.375, 0.1383], ["As", 0.125, 0.625, 0.1383], ["Sb", 0.375, 0.875, 0.1383], ["As", 0.625, 0.125, 0.1383], ["Sb", 0.875, 0.375, 0.1383], ["As", 0.625, 0.625, 0.1383], ["Sb", 0.875, 0.875, 0.1383], ["Ga", 0.9994, 0.0117, 0.0927], ["Ga", 0.2452, 0.2442, 0.0935], ["Ga", 0.0088, 0.5025, 0.0921], ["Ga", 0.2419, 0.7426, 0.0933], ["Ga", 0.5147, 0.9977, 0.0897], ["Ga", 0.7453, 0.2453, 0.0905], ["Ga", 0.5008, 0.5133, 0.0906], ["Ga", 0.7466, 0.7458, 0.0898], ["As", 0.1448, 0.3869, 0.052], ["Sb", 0.3811, 0.1274, 0.0431], ["As", 0.112, 0.8706, 0.0541], ["Sb", 0.3869, 0.6579, 0.0402], ["As", 0.6313, 0.3842, 0.0497], ["Sb", 0.8879, 0.1367, 0.0376], ["As", 0.6499, 0.8831, 0.04], ["Sb", 0.8815, 0.6247, 0.0399], ["Ga", 0.0339, 0.289, 0.0009], ["Ga", 0.2635, 0.9535, 0.0168], ["Ga", 0.0092, 0.7729, 0.9968], ["Ga", 0.2781, 0.4937, 0.0042], ["Ga", 0.5026, 0.2877, 0.003], ["Ga", 0.7979, 0.9782, 0.9877], ["Ga", 0.5824, 0.7501, 0.9864], ["Ga", 0.7183, 0.5243, 0.9974], ["O", 0.6386, 0.7644, 0.9333], ["Lu", 0.8144, 0.234, 0.7937], ["O", 0.4199, 0.2478, 0.578], ["Lu", 0.0184, 0.242, 0.911], ["O", 0.6053, 0.5604, 0.8687], ["O", 0.5973, 0.1868, 0.6875], ["O", 0.142, 0.2276, 0.9628], ["O", 0.7531, 0.9085, 0.664], ["O", 0.4705, 0.8181, 0.8181], ["Lu", 0.5412, 0.3233, 0.541], ["O", 0.7153, 0.4781, 0.9411], ["Lu", 0.1451, 0.6238, 0.5578], ["O", 0.021, 0.7791, 0.5819], ["O", 0.8832, 0.2292, 0.6558], ["Lu", 0.3287, 0.4256, 0.7644], ["Lu", 0.1063, 0.7782, 0.6503], ["O", 0.4815, 0.7581, 0.5677], ["Lu", 0.5526, 0.7364, 0.8744], ["O", 0.275, 0.9035, 0.9647], ["Lu", 0.8661, 0.5587, 0.6695], ["Lu", 0.755, 0.3028, 0.944], ["Lu", 0.3208, 0.2404, 0.8434], ["O", 0.3565, 0.1219, 0.6548], ["O", 0.5877, 0.5658, 0.7739], ["O", 0.052, 0.0422, 0.7634], ["O", 0.4026, 0.5477, 0.7166], ["O", 0.8575, 0.4474, 0.7237], ["O", 0.0784, 0.4615, 0.5784], ["O", 0.1701, 0.2462, 0.6089], ["O", 0.7456, 0.9839, 0.9334], ["O", 0.9375, 0.883, 0.5065], ["Lu", 0.852, 0.814, 0.7104], ["Lu", 0.6681, 0.017, 0.7096], ["O", 0.4484, 0.3273, 0.8027], ["O", 0.0537, 0.5103, 0.7914], ["O", 0.1941, 0.7634, 0.5157], ["O", 0.6685, 0.4615, 0.6755], ["O", 0.0905, 0.0507, 0.5018], ["Lu", 0.4002, 0.6039, 0.5984], ["O", 0.9131, 0.9176, 0.8584], ["Lu", 0.0901, 0.1747, 0.5489], ["O", 0.5888, 0.2331, 0.9591], ["O", 0.1733, 0.8399, 0.8042], ["O", 0.9871, 0.2714, 0.7626], ["Lu", 0.1221, 0.8787, 0.7412], ["O", 0.0358, 0.4889, 0.6701], ["O", 0.0765, 0.0664, 0.8987], ["O", 0.8963, 0.8588, 0.9721], ["O", 0.7306, 0.8982, 0.7606], ["O", 0.427, 0.3767, 0.4867], ["Lu", 0.6006, 0.9709, 0.8103], ["Lu", 0.0352, 0.4248, 0.7344], ["O", 0.1542, 0.6438, 0.8782], ["Lu", 0.9668, 0.119, 0.709], ["O", 0.8877, 0.3957, 0.4839], ["O", 0.7978, 0.141, 0.7325], ["O", 0.8005, 0.0501, 0.5813], ["O", 0.7178, 0.1031, 0.8255], ["Lu", 0.7709, 0.5498, 0.7709], ["Lu", 0.5276, 0.1994, 0.8969], ["Lu", 0.0555, 0.0224, 0.8345], ["Lu", 0.2838, 0.2861, 0.671], ["O", 0.7598, 0.8241, 0.5821], ["Lu", 0.8786, 0.7351, 0.5378], ["O", 0.6671, 0.3074, 0.8812], ["O", 0.2237, 0.0949, 0.8248], ["O", 0.5951, 0.6073, 0.4748], ["Lu", 0.145, 0.6585, 0.8135], ["Lu", 0.0521, 0.3538, 0.8269], ["O", 0.9844, 0.9444, 0.682], ["O", 0.2304, 0.6681, 0.6207], ["O", 0.7712, 0.5807, 0.5569], ["Lu", 0.0186, 0.349, 0.628], ["Lu", 0.4437, 0.6809, 0.773], ["Lu", 0.807, 0.5247, 0.875], ["Lu", 0.8169, 0.0632, 0.8786], ["Lu", 0.3251, 0.9417, 0.8193], ["O", 0.211, 0.3114, 0.795], ["O", 0.156, 0.709, 0.7087], ["O", 0.1749, 0.3137, 0.8777], ["O", 0.5253, 0.0261, 0.7511], ["Lu", 0.7993, 0.22, 0.5929], ["O", 0.6369, 0.2937, 0.603], ["O", 0.4722, 0.7707, 0.7163], ["Lu", 0.2002, 0.1542, 0.7569], ["Lu", 0.7373, 0.3026, 0.6994], ["O", 0.1361, 0.18, 0.6906], ["O", 0.2995, 0.5386, 0.5506], ["O", 0.5637, 0.9815, 0.5838], ["Lu", 0.0489, 0.5612, 0.9228], ["Lu", 0.574, 0.6057, 0.6988], ["O", 0.5769, 0.6455, 0.6327], ["O", 0.7543, 0.6594, 0.7139], ["Lu", 0.5155, 0.1348, 0.6266], ["O", 0.537, 0.4972, 0.5633], ["O", 0.3553, 0.2501, 0.7305], ["Lu", 0.8918, 0.9242, 0.618], ["O", 0.4367, 0.362, 0.8906], ["Lu", 0.6123, 0.8399, 0.6256], ["O", 0.8487, 0.4373, 0.615], ["Lu", 0.5184, 0.5072, 0.9268], ["Lu", 0.4196, 0.9203, 0.5459], ["Lu", 0.3942, 0.9329, 0.7027], ["O", 0.9519, 0.1829, 0.8417], ["O", 0.9396, 0.3603, 0.9638], ["O", 0.0452, 0.0242, 0.5936], ["O", 0.3739, 0.8806, 0.4807], ["O", 0.5791, 0.5948, 0.9881], ["Lu", 0.6132, 0.6548, 0.5381], ["O", 0.2841, 0.9866, 0.752], ["Lu", 0.7002, 0.9585, 0.5383], ["Lu", 0.5976, 0.4088, 0.8271], ["O", 0.3496, 0.1653, 0.9108], ["Lu", 0.2761, 0.3677, 0.5724], ["O", 0.2258, 0.9094, 0.6706], ["O", 0.7841, 0.4156, 0.8174], ["O", 0.4688, 0.0908, 0.8384], ["O", 0.3021, 0.5902, 0.7955], ["Lu", 0.1111, 0.9084, 0.5445], ["O", 0.1063, 0.711, 0.9595], ["O", 0.8585, 0.1787, 0.9234], ["O", 0.7145, 0.7852, 0.5051], ["O", 0.5351, 0.9675, 0.6637], ["O", 0.9507, 0.275, 0.5653], ["O", 0.6897, 0.8542, 0.8548], ["O", 0.2101, 0.2813, 0.5177], ["O", 0.8164, 0.6489, 0.8231], ["O", 0.9284, 0.7262, 0.6583], ["Lu", 0.9105, 0.454, 0.5485], ["O", 0.8901, 0.6508, 0.9114], ["O", 0.7111, 0.2707, 0.522], ["O", 0.2084, 0.4139, 0.7139], ["O", 0.2793, 0.8917, 0.8816], ["Lu", 0.2367, 0.0309, 0.9195], ["O", 0.9669, 0.4287, 0.8813], ["O", 0.6597, 0.3109, 0.7627], ["Lu", 0.2438, 0.5658, 0.6816], ["Lu", 0.808, 0.8124, 0.9135], ["O", 0.4029, 0.3965, 0.9794], ["O", 0.2026, 0.4874, 0.9537], ["Lu", 0.8336, 0.8209, 0.8097], ["O", 0.266, 0.9781, 0.5735], ["O", 0.3266, 0.4457, 0.6343], ["Lu", 0.5136, 0.2067, 0.754], ["Lu", 0.2581, 0.7448, 0.9208], ["O", 0.9942, 0.5907, 0.5126], ["O", 0.9624, 0.7999, 0.7631], ["Lu", 0.2771, 0.3289, 0.933], ["Lu", 0.1994, 0.0538, 0.6324], ["O", 0.5515, 0.0037, 0.5039], ["Lu", 0.6678, 0.4755, 0.6106], ["O", 0.4214, 0.6606, 0.9142]]}, "structure_after_r2scan": {"lattice_angstrom": [[11.814, 0.0, 0.0], [0.0, 11.814, 0.0], [0.0, 0.0, 32.028]], "sites_fractional": [["Ga", 0.9995, 0.9723, 0.4658], ["Ga", 0.2956, 0.2973, 0.4694], ["Ga", 0.9885, 0.4981, 0.4606], ["Ga", 0.2646, 0.7797, 0.464], ["Ga", 0.4872, 0.9685, 0.4548], ["Ga", 0.7801, 0.2866, 0.4705], ["Ga", 0.5048, 0.4828, 0.4532], ["Ga", 0.6945, 0.7209, 0.452], ["As", 0.1355, 0.3834, 0.421], ["Sb", 0.374, 0.1328, 0.4194], ["As", 0.1272, 0.8748, 0.415], ["Sb", 0.3644, 0.6224, 0.4176], ["As", 0.6399, 0.3683, 0.4143], ["Sb", 0.873, 0.1209, 0.4241], ["As", 0.6134, 0.867, 0.4078], ["Sb", 0.8706, 0.632, 0.414], ["Ga", 0.0112, 0.2485, 0.374], ["Ga", 0.2414, 0.006, 0.3705], ["Ga", 0.0129, 0.7526, 0.3687], ["Ga", 0.2365, 0.5009, 0.369], ["Ga", 0.5118, 0.2473, 0.3702], ["Ga", 0.7429, 0.0033, 0.3701], ["Ga", 0.4975, 0.738, 0.3668], ["Ga", 0.7424, 0.5007, 0.3681], ["As", 0.125, 0.125, 0.3227], ["Sb", 0.375, 0.375, 0.3227], ["As", 0.125, 0.625, 0.3227], ["Sb", 0.375, 0.875, 0.3227], ["As", 0.625, 0.125, 0.3227], ["Sb", 0.875, 0.375, 0.3227], ["As", 0.625, 0.625, 0.3227], ["Sb", 0.875, 0.875, 0.3227], ["Ga", 0.0087, 0.0, 0.2766], ["Ga", 0.2413, 0.25, 0.2766], ["Ga", 0.0087, 0.5, 0.2766], ["Ga", 0.2413, 0.75, 0.2766], ["Ga", 0.5087, 0.0, 0.2766], ["Ga", 0.7413, 0.25, 0.2766], ["Ga", 0.5087, 0.5, 0.2766], ["Ga", 0.7413, 0.75, 0.2766], ["As", 0.125, 0.375, 0.2305], ["Sb", 0.375, 0.125, 0.2305], ["As", 0.125, 0.875, 0.2305], ["Sb", 0.375, 0.625, 0.2305], ["As", 0.625, 0.375, 0.2305], ["Sb", 0.875, 0.125, 0.2305], ["As", 0.625, 0.875, 0.2305], ["Sb", 0.875, 0.625, 0.2305], ["Ga", 0.0087, 0.25, 0.1844], ["Ga", 0.2413, 0.0, 0.1844], ["Ga", 0.0087, 0.75, 0.1844], ["Ga", 0.2413, 0.5, 0.1844], ["Ga", 0.5087, 0.25, 0.1844], ["Ga", 0.7413, 0.0, 0.1844], ["Ga", 0.5087, 0.75, 0.1844], ["Ga", 0.7413, 0.5, 0.1844], ["As", 0.125, 0.125, 0.1383], ["Sb", 0.375, 0.375, 0.1383], ["As", 0.125, 0.625, 0.1383], ["Sb", 0.375, 0.875, 0.1383], ["As", 0.625, 0.125, 0.1383], ["Sb", 0.875, 0.375, 0.1383], ["As", 0.625, 0.625, 0.1383], ["Sb", 0.875, 0.875, 0.1383], ["Ga", 0.0006, 0.0092, 0.0923], ["Ga", 0.2426, 0.2447, 0.0942], ["Ga", 0.0062, 0.5061, 0.092], ["Ga", 0.2406, 0.7448, 0.0918], ["Ga", 0.5127, 0.9973, 0.0893], ["Ga", 0.7452, 0.2437, 0.0915], ["Ga", 0.5009, 0.5148, 0.0909], ["Ga", 0.745, 0.7474, 0.0883], ["As", 0.1417, 0.3879, 0.0535], ["Sb", 0.3709, 0.1224, 0.0441], ["As", 0.1073, 0.8691, 0.0512], ["Sb", 0.3852, 0.6545, 0.0391], ["As", 0.6285, 0.3817, 0.0524], ["Sb", 0.8807, 0.132, 0.0384], ["As", 0.6432, 0.8824, 0.0385], ["Sb", 0.8769, 0.6233, 0.038], ["Ga", 0.0271, 0.2861, 0.0045], ["Ga", 0.2535, 0.9563, 0.0113], ["Ga", 0.9956, 0.7772, 0.9938], ["Ga", 0.2759, 0.4882, 0.0049], ["Ga", 0.498, 0.2791, 0.0086], ["Ga", 0.7778, 0.9843, 0.984], ["Ga", 0.5764, 0.7433, 0.9853], ["Ga", 0.7181, 0.5083, 0.9973], ["O", 0.6353, 0.7617, 0.9327], ["Lu", 0.8244, 0.227, 0.789], ["O", 0.4319, 0.2363, 0.5782], ["Lu", 0.0189, 0.2369, 0.9153], ["O", 0.6125, 0.533, 0.8738], ["O", 0.6141, 0.1696, 0.6863], ["O", 0.1383, 0.2281, 0.9676], ["O", 0.769, 0.8869, 0.666], ["O", 0.4847, 0.7991, 0.8181], ["Lu", 0.5518, 0.3141, 0.5416], ["O", 0.7047, 0.4441, 0.9437], ["Lu", 0.1559, 0.6118, 0.5581], ["O", 0.0272, 0.7718, 0.5824], ["O", 0.9011, 0.2126, 0.6534], ["Lu", 0.3564, 0.4064, 0.7653], ["Lu", 0.117, 0.7657, 0.6506], ["O", 0.4874, 0.7452, 0.5668], ["Lu", 0.5581, 0.7098, 0.872], ["O", 0.2767, 0.9003, 0.9605], ["Lu", 0.8775, 0.5405, 0.6736], ["Lu", 0.7526, 0.2727, 0.9534], ["Lu", 0.3405, 0.2259, 0.8496], ["O", 0.3706, 0.1046, 0.6551], ["O", 0.5766, 0.5697, 0.769], ["O", 0.0713, 0.024, 0.7655], ["O", 0.4016, 0.5434, 0.7156], ["O", 0.8706, 0.4213, 0.726], ["O", 0.0881, 0.4518, 0.579], ["O", 0.182, 0.2321, 0.6095], ["O", 0.7037, 0.9963, 0.931], ["O", 0.943, 0.8771, 0.5073], ["Lu", 0.8716, 0.7933, 0.7128], ["Lu", 0.6884, 0.0002, 0.7106], ["O", 0.4743, 0.2929, 0.8067], ["O", 0.0699, 0.4888, 0.7934], ["O", 0.2006, 0.7525, 0.5152], ["O", 0.6825, 0.4576, 0.6766], ["O", 0.1009, 0.0401, 0.5022], ["Lu", 0.4093, 0.5938, 0.5992], ["O", 0.9033, 0.9219, 0.8581], ["Lu", 0.1001, 0.1642, 0.5494], ["O", 0.5875, 0.2025, 0.9711], ["O", 0.2514, 0.7786, 0.7886], ["O", 0.0118, 0.2507, 0.7673], ["Lu", 0.1497, 0.8593, 0.7416], ["O", 0.0516, 0.4692, 0.6722], ["O", 0.0779, 0.0627, 0.9004], ["O", 0.8829, 0.8697, 0.9692], ["O", 0.7532, 0.8802, 0.7617], ["O", 0.4357, 0.3688, 0.4877], ["Lu", 0.6158, 0.9464, 0.8101], ["Lu", 0.0491, 0.4043, 0.7369], ["O", 0.1542, 0.6302, 0.8791], ["Lu", 0.9855, 0.0978, 0.7092], ["O", 0.8913, 0.3913, 0.4844], ["O", 0.816, 0.1288, 0.7296], ["O", 0.8098, 0.0385, 0.582], ["O", 0.7203, 0.0987, 0.8171], ["Lu", 0.7462, 0.5062, 0.77], ["Lu", 0.5423, 0.1106, 0.9139], ["Lu", 0.0452, 0.0288, 0.8366], ["Lu", 0.2987, 0.2703, 0.6724], ["O", 0.7699, 0.8139, 0.5825], ["Lu", 0.8872, 0.7258, 0.5377], ["O", 0.6691, 0.2241, 0.8916], ["O", 0.2358, 0.0734, 0.8344], ["O", 0.6002, 0.6008, 0.4747], ["Lu", 0.165, 0.6315, 0.814], ["Lu", 0.0727, 0.3384, 0.8299], ["O", 0.9991, 0.9284, 0.6811], ["O", 0.239, 0.6552, 0.6202], ["O", 0.78, 0.5715, 0.5576], ["Lu", 0.0304, 0.3354, 0.6282], ["Lu", 0.4216, 0.6779, 0.7705], ["Lu", 0.8124, 0.5146, 0.8719], ["Lu", 0.8029, 0.081, 0.8776], ["Lu", 0.3428, 0.9211, 0.8203], ["O", 0.2372, 0.2936, 0.7995], ["O", 0.1632, 0.6912, 0.7072], ["O", 0.1862, 0.2948, 0.8818], ["O", 0.5431, 0.0132, 0.7524], ["Lu", 0.8103, 0.2093, 0.5904], ["O", 0.6498, 0.2839, 0.6054], ["O", 0.4797, 0.7672, 0.7146], ["Lu", 0.2159, 0.1431, 0.7597], ["Lu", 0.7521, 0.289, 0.6923], ["O", 0.1536, 0.163, 0.6928], ["O", 0.3096, 0.5269, 0.5511], ["O", 0.5732, 0.9679, 0.584], ["Lu", 0.0471, 0.5538, 0.9237], ["Lu", 0.5781, 0.6044, 0.7009], ["O", 0.5857, 0.638, 0.6323], ["O", 0.7698, 0.6408, 0.7178], ["Lu", 0.5303, 0.1203, 0.6267], ["O", 0.5464, 0.486, 0.5643], ["O", 0.3794, 0.2355, 0.7306], ["Lu", 0.9037, 0.9127, 0.6179], ["O", 0.4448, 0.352, 0.8937], ["Lu", 0.6254, 0.8268, 0.6264], ["O", 0.8595, 0.4253, 0.6166], ["Lu", 0.5112, 0.4977, 0.9318], ["Lu", 0.4291, 0.9076, 0.5464], ["Lu", 0.4103, 0.9324, 0.7036], ["O", 0.9473, 0.1818, 0.8452], ["O", 0.9335, 0.3547, 0.9663], ["O", 0.0572, 0.0151, 0.5938], ["O", 0.3782, 0.8772, 0.4811], ["O", 0.5845, 0.5883, 0.9886], ["Lu", 0.6213, 0.644, 0.5385], ["O", 0.3025, 0.983, 0.7557], ["Lu", 0.7097, 0.9481, 0.538], ["Lu", 0.5949, 0.3542, 0.8505], ["O", 0.3613, 0.1479, 0.9175], ["Lu", 0.2875, 0.3556, 0.5733], ["O", 0.2365, 0.8982, 0.675], ["O", 0.7666, 0.383, 0.8254], ["O", 0.4859, 0.0341, 0.8516], ["O", 0.3183, 0.552, 0.8017], ["Lu", 0.1206, 0.8978, 0.5447], ["O", 0.0961, 0.7104, 0.9587], ["O", 0.8687, 0.1555, 0.9314], ["O", 0.7212, 0.7764, 0.5054], ["O", 0.5537, 0.9576, 0.6644], ["O", 0.9611, 0.2663, 0.5633], ["O", 0.6992, 0.8224, 0.8533], ["O", 0.2196, 0.2713, 0.518], ["O", 0.8183, 0.6159, 0.8172], ["O", 0.9444, 0.7045, 0.6608], ["Lu", 0.9202, 0.4458, 0.5493], ["O", 0.8847, 0.6492, 0.9088], ["O", 0.7218, 0.2602, 0.5233], ["O", 0.2245, 0.3929, 0.7176], ["O", 0.2657, 0.862, 0.8766], ["Lu", 0.241, 0.0154, 0.9095], ["O", 0.9759, 0.4191, 0.882], ["O", 0.6816, 0.3106, 0.7542], ["Lu", 0.2436, 0.5444, 0.6808], ["Lu", 0.8037, 0.8106, 0.9111], ["O", 0.4041, 0.3914, 0.9826], ["O", 0.2046, 0.4809, 0.9538], ["Lu", 0.8481, 0.7932, 0.8102], ["O", 0.276, 0.9585, 0.5758], ["O", 0.3338, 0.4304, 0.6347], ["Lu", 0.5412, 0.1958, 0.7523], ["Lu", 0.2569, 0.7312, 0.9214], ["O", 0.0019, 0.5824, 0.513], ["O", 0.9895, 0.7878, 0.7676], ["Lu", 0.281, 0.311, 0.9381], ["Lu", 0.2104, 0.0387, 0.6337], ["O", 0.5601, 0.9954, 0.504], ["Lu", 0.679, 0.4689, 0.6116], ["O", 0.4234, 0.6515, 0.915]]}, "definitions": "The barrier for holes is the channel's valence edge less the insulator's, and that for electrons is the insulator's conduction edge less the channel's. By our own rule, the glass's valence edge passes over one filled level for every 20 anions, which in oxides usually puts it 0.2 to 0.7 eV under the highest, and with nitrogen can put it further. Its conduction edge passes over up to as many empty levels that are spread over fewer than ten atoms.", "run_times": ["r²SCAN and HSE06 on the channel's crystal in our DFT code (8 atoms): 91 s on 16 vCPUs (AMD EPYC).", "melt, quench and vibrations of the glass with PET-MAD, 6 runs (100 atoms): 776 to 1,995 s each on 4 vCPUs (AMD EPYC, Intel Xeon).", "r²SCAN relaxation of the glass in our DFT code, 6 runs (100 atoms): 135 to 831 s each on 16 vCPUs (AMD EPYC).", "levels of the glass in our DFT code, once with HSE06 and twice with dielectric-dependent PBE0, 6 runs (100 atoms): 531 to 915 s each on 16 vCPUs (AMD EPYC, Intel Xeon).", "melt and quench of the insulator on the channel with PET-MAD, 10 runs (240 atoms): 574 to 1,626 s each on 16 vCPUs (AMD EPYC, Intel Xeon).", "r²SCAN relaxation of the stack in our DFT code, 10 runs (240 atoms): 296 to 1,118 s each on 16 vCPUs (AMD EPYC, Intel Xeon)."]}